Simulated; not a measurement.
{"formula": "CaCuAs", "space_group": "P6_3/mmc", "property": "point defect", "of": {"defect": "Co on Cu's site"}, "method": {"name": "DD-RSH-CAM supercell at one k-point, with the atoms held where r²SCAN left them after a search in PBEsol, and corrected for its size", "program": "VASP 6.6.1, with our DFT code for the band gap and the permittivities, and pydefect 0.10.1 for the correction", "known_error": "Only four levels of V to Ni in semiconductors were checked, which were 0.5 eV from measured ones on average and up to 1.2."}, "notes": ["Charges from +4 to −2 were calculated, in a supercell of 48 atoms whose images lie 10.7 Å apart. There, at one mean-value k-point, away from Γ, VASP relaxed 31 defect structures with PBEsol, and then, with r²SCAN, the best at each charge that the defect held. A relaxation stops, often at its first step in the second functional, once it is predicted to gain under 4 meV more in the first or 8 meV in the second, and that gain is counted. One that runs out of steps may have up to 50 meV left. The size correction (after Kumagai and Oba) uses a static permittivity of 20 to 22 by axis.", "Where Co has a partly filled d or f shell, its levels are less sure, since its structures and spins come from semilocal functionals, and a hybrid too can misplace such a shell.", "Only the nearest neighbours are listed, so longer bonds may be left out."], "caution": "The crystal's structure or ground state is in some doubt; see the notes after the results.", "values": {"host_band_gap_eV": 0.62, "stable_charges": [0], "transition_levels": []}, "structure": {"cell": {"a": 4.158, "c": 7.945}, "sites": [["Ca", "2a", 0, 0, 0], ["Cu", "2c", "1/3", "2/3", 0.25], ["As", "2d", "1/3", "2/3", 0.75]], "relaxed_in": "r²SCAN", "starting_structure": "a calculated one from the Materials Project"}, "ground_state": {"method": "r²SCAN", "program": "our DFT code", "energy_above_hull_meV_per_atom": 0, "magnetic_order": "none"}, "notes_on_the_results": {"notes": ["VASP then ran DD-RSH-CAM on four of the defect's structures and on the perfect cell, with the atoms held. Those are the states that were stable in r²SCAN or might become so, with any other spin that lay lowest in PBEsol but that neither of the two could hold, and the hybrid hasn't tested any other charge. The valence-band top is the perfect cell's highest level, moved by r²SCAN's step from its k-point to the true top, and the gap of 0.6 eV is DD-RSH-CAM's by our DFT code. DD-RSH-CAM's share of exact exchange falls from 100% at short range to 8% at long range, which is the inverse of the crystal's electronic permittivity, and is half way between at 0.4 Å. In our tests DD-RSH-CAM gives Cu₂O its measured gap, but makes those of CuCl, CuBr and CuI 0.5 to 0.8 eV too wide.", "The defect is neutral at every Fermi level, with no level found in the gap. No positive state was found to be stable in the gap. No negative state was found to be stable in the gap (though the crossing (0/−1) lies only 0.27 eV inside the conduction band).", "Counting from the valence-band top, the study from r²SCAN's energies, in HSE06's gap of 0.5 eV, has (0/−1) at 0.35 eV. That puts (0/−1) 0.16 eV below HSE06's conduction-band bottom.", "At a charge of 0, with two unpaired electrons and 97% of the atoms' spin on one Co, it has 3 As at 2.36 to 2.47 Å, where Cu had 3 As at 2.40 Å.", "In DD-RSH-CAM some of the charge is in a band at a charge of +1, so that state is left out.", "The remaining notes are on the crystal's structure and ground state.", "In r²SCAN, a gap as narrow as this crystal's is often half the real one, or less."]}, "run_times": {"this_property": ["Our DFT code, r²SCAN DFPT permittivity and Born charges with their ground state (6 atoms, 256 k-points, further k-points of its own for the field's response): 1.9 min on 4 vCPUs (AMD EPYC).", "Our DFT code, RPA@r²SCAN dielectric matrix at one q-point with its ground state (6 atoms, 4 k-points, 1,068 empty bands, 150 eV screening cutoff): 7 s on 16 vCPUs (AMD EPYC).", "Our DFT code, DD-RSH-CAM single point (6 atoms, 196 k-points): 31 s on 16 vCPUs (AMD EPYC).", "Our DFT code, DD-RSH-CAM's screened stand-in single point with band energies, 2 runs (6 atoms, 196 k-points): 42 s (bands at 2 k-points) and 42 s (bands at 1 k-point) on 16 vCPUs (AMD EPYC).", "Our DFT code, r²SCAN single point (6 atoms, 108 k-points): 4 s on 4 vCPUs (AMD EPYC).", "Our DFT code, HSE06 single point with band energies (6 atoms, 196 k-points, bands at 2 k-points): 40 s on 16 vCPUs (AMD EPYC).", "Our DFT code, r²SCAN single point with band energies (6 atoms, 196 k-points, bands at 4 k-points): 6 s on 4 vCPUs (AMD EPYC).", "Our DFT code, r²SCAN DFPT Γ-point phonons, permittivity and Born charges with their ground state (6 atoms, 256 k-points, further k-points of its own for the field's response): 41 s on 16 vCPUs (AMD EPYC).", "pydefect, finite-size charge corrections, 31 runs: 2 to 3 s each on 4 vCPUs, summing to 70 s.", "Its runs, timed or not, include those on the perfect crystal, and the semilocal search for the defect's structures."]}}